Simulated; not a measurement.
{"formula": "Y3Sc4", "space_group": "Immm", "property": "magnetic ground state among collinear orders", "method": {"name": "r²SCAN", "program": "dft", "known_error": "On metals with no moment on V to Ni or in an f shell in our tests, it told rightly whether a magnet has a net moment or is an antiferromagnet in 4 of 7, gave moments to 7 of 18 that have no magnetic order, and made weak magnets' moments several times too large. Its competing phases and elements may have used any of our builds. Put on one zero, their energies agreed within 0.13 meV per atom in nine of ten, but about one magnetic run in fifty ended in another state."}, "notes": ["The moments are spins alone, and a site's is that within a sphere whose radius is about 0.4 of its atom's shortest bond.", "A label such as Y1 counts that element's sites, in the structure's order."], "caution": "Some of these results are doubtful; see the notes after them.", "structure": {"cell": {"a": 3.48, "b": 4.666, "c": 24.693}, "sites": [["Y", "2a", 0, 0, 0], ["Y", "4i", 0, 0, 0.1445], ["Sc", "4i", 0, 0, 0.2817], ["Sc", "4i", 0, 0, 0.4281]], "relaxed_in": "r²SCAN", "starting_structure": "a calculated one from the Alexandria database"}, "values": {"magnetic_order": "antiferromagnetic", "kind_of_order_is_decided_in_this_method": true, "net_moment_μB_per_formula_unit": 0.0, "site_moments_μB": {"Y1": [0.49, -0.49], "Sc1": [0.35, -0.35], "Sc2": [0.08, -0.08]}, "list_of_orders": [{"order": "the ground state's order (spins opposed in half of the Sc1–Sc1 pairs at 3.30 Å and none at 3.48 Å)", "energy_meV_per_magnetic_atom": -53}, {"order": "spins opposed in none of the Sc1–Sc1 pairs at 3.30 Å, none at 3.48 Å and all of the Sc1–Sc2 pairs at 3.62 Å (0.3 μB on Y and 0.5 μB on Sc)", "energy_meV_per_magnetic_atom": -31}, {"order": "spins opposed in half of the Sc1–Sc1 pairs at 3.30 Å and all at 3.48 Å (0.1 μB on Y)", "energy_meV_per_magnetic_atom": -11.6}, {"order": "parallel spins (0.1 μB on Y)", "energy_meV_per_magnetic_atom": 0}]}, "ground_state": {"method": "r²SCAN", "program": "dft", "energy_above_hull_meV_per_atom": 98}, "notes_on_the_results": {"notes": ["By their coarse meshes of k-points, the list's energies can be several meV off.", "Spins are opposed in half of the Sc1–Sc1 pairs at 3.30 Å and in none at 3.48 Å. The spins form alternating (011) layers, 1.3 to 2.0 Å apart. DFT often gives a metal weak moments that the real one lacks, so this one's may not be real.", "This is the lowest state found from 36 collinear starts. The list's distances and energies, per magnetic atom, are from rougher runs with fewer k-points, on one structure close to the final one. With the two compared states relaxed and with the full k-points, this state lies 8.2 meV per magnetic atom below the state that parallel spins led to. Some spins of a parallel start turned over by themselves, so there is no relaxed parallel state to compare with. The atoms that count as magnetic here are 1/3 of the Y and half of the Sc."]}}